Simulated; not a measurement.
{"property": "formation energy and charge levels of a defect in a 2D semiconductor or insulator", "host": "monolayer h-BN (honeycomb)", "formula": "BN", "defect": "P on a site of N", "symbol": "P_N", "series": ["Atoms on a site of N, in monolayer h-BN, with what is put in changing", "Monolayers with P on the site of an anion, with the host changing"], "method": "Plane-wave PAW DFT in our DFT code, on a free-standing monolayer that repeats only in its plane, with no symmetry and no vibrations. r²SCAN+rVV10 made 60 rough relaxations in a cell of 50 sites at one k-point, from different sites, remade bonds, random moves and net spins, and from the lowest neutral shapes among 120 relaxations in the learned potential PET-MAD and in another. r²SCAN+rVV10 relaxed the lowest few at each charge in the main cell of 162 sites at Γ, and HSE06, which has no dispersion here, relaxed the lowest few of those, and each charge's shape at the next. r²SCAN+rVV10 also tried HSE06's lowest. rev-vdW-DF2 relaxed only r²SCAN+rVV10's lowest, or failing that HSE06's. Each of these three functionals has its own lattice, which is held. Forces were brought under 0.025 eV/Å. The charges from −2 to +2 were tried. The screened hybrid is a single point on HSE06's structure. It is r²SCAN with a share of exact exchange that follows the sheet's calculated screening, from 18% at short range to 100% at long range. Spin–orbit coupling is only in the values that name it, which are single points with any moment along the normal. Each listed charge's lowest state in the main cell was tested by our DFT code's search for lower electronic states. A charged cell is corrected to a lone defect by our own form of the dielectric-slab correction (after Komsa and others, Phys. Rev. X 4, 031044), with r²SCAN+rVV10's static polarisabilities and the far atoms' potentials.", "lab_check_and_known_error": "This kind missed its lab check for levels, sites and ionisation energies, and passed it for the type of doping. The levels were measured by tunnelling in Mo and W dichalcogenides on substrates, while these sheets are free, and are themselves uncertain by 0.1 to 0.35 eV. With spin–orbit shifts added, HSE06's one-electron levels missed 21 measured depths by 0.30 eV on average (14% of the gap, against a mark of 10%), mostly by being shallower, and ordered 87% of clearly different pairs rightly. Its charge transition levels missed 12 by 0.29 eV (15%), the screened hybrid's by 0.27 (14%), and both ordered only 55% rightly. HSE06 had the measured type of doping in 24 of 26 cases, and the site, shape or spin in 10 of 14, some of them measured on thicker crystals, and two hosts' ionisation energies missed by 3% on average. Before doubtful measurements were set aside those were 25 of 29, 10 of 15 and, for three hosts, 6%. No formation energy was checked against a measurement. In r²SCAN+rVV10, and mostly in Mo and W dichalcogenides, a cell about twice as large moved formation energies and levels by 0.02 eV on average (under 1% of the mean energy or gap), though a shallow carrier's can move by 0.2. In that functional VASP repeated 49 formation energies to 0.02 eV on average (0.7% of their mean size), and 99 levels to under 0.01 eV (0.3% of the gap). In 59 cases from across this kind, a search with three times the starts found an HSE06 state that was over 0.1 eV lower (4% of a typical gap) at 10 of 195 charges, by up to 0.85 eV, though at none in a Mo or W dichalcogenide.", "definitions": "A defect counts as named while its guests stay near their sites and no other atom leaves its own by most of a bond. Other defects of the same atoms, such as swaps, weren't searched in full. Charge transition levels are thermodynamic, between the lowest shapes and spins found at each charge, and include the weakly screened energy of charging a sheet in vacuum. Of the band gaps, only the screened hybrid's and G₀W₀'s have that energy too, so a level just beyond another method's edge (a negative depth) can be inside a free sheet's gap. The screened hybrid's depths can be a few tenths of an eV too large, as its gap is mostly wider than G₀W₀'s and lacks spin–orbit coupling. A substrate or a dielectric would narrow the gap, and make donors and acceptors shallower. A carrier spreads over the cell if its mean weight on the outer half of the atoms is over 60% of that on all. A charge that is only such a carrier isn't counted, and a method that doesn't hold a charge has no value for its levels. A defect that is positive at mid-gap acts as a donor, and one that is negative as an acceptor, while a neutral one may still be a deep trap. There two charges are given where a level lies within 0.1 eV, and a neutral defect's spread carrier counts as given up. The screening length is 2π times the in-plane polarisability. One-electron levels are Kohn–Sham eigenvalues above that method's valence band, aligned by the far atoms with no charge correction. They're among the ten bands on either side of the last filled one, less those that spread over the cell. Without spin or spin–orbit coupling each holds two electrons. HSE06's solid reservoirs have r²SCAN+rVV10's cells, which are scaled to its own minimum unless they hold layers, chains or molecules. In a limit that is rich in one of the host's elements, the monolayer sets the other's, and no further compound is considered. A method in which the monolayer is unstable against its elements has no such limits. Heights count from the bent sheet, and nearest atoms are in Å from the defect's middle, with z along the normal. Moments are Hirshfeld's. A small v is a vacancy.", "notes": ["The bottom of this sheet's conduction band is a weakly bound state near the vacuum level, so depths from it are less sure.", "P_N(-1) bends or strains the whole cell, so its energy depends on the cell's size.", "At the charge +2, r²SCAN+rVV10 didn't hold a further hole at the defect.", "At the charge +1, r²SCAN+rVV10 didn't hold a further hole at the defect.", "At the charge -2, r²SCAN+rVV10 didn't hold a further electron at the defect."], "host_values": {"lattice_constants_Å": {"HSE06": [2.495], "r²SCAN+rVV10": [2.499], "rev-vdW-DF2": [2.509]}, "bonds_in_HSE06_Å": {"B–N": [1.44]}, "band_gap_eV": {"HSE06": 5.67, "screened hybrid": 7.72, "r²SCAN+rVV10": 5.21, "rev-vdW-DF2": 4.36, "r²SCAN+rVV10 with spin–orbit coupling": 5.21, "G₀W₀ from r²SCAN, on HSE06's structure": 7.34}, "valence_band_from_the_vacuum_eV": {"HSE06": -6.57, "screened hybrid": -7.85, "r²SCAN+rVV10": -6.04, "rev-vdW-DF2": -5.97, "r²SCAN+rVV10 with spin–orbit coupling": -6.04}, "static_screening_length_in_r²SCAN+rVV10_Å": 8.6, "formation_energy_eV_per_formula_unit": {"HSE06": -2.67, "r²SCAN+rVV10": -2.69, "rev-vdW-DF2": -2.55}}, "formation_energy_when_neutral_eV": {"caution": "Some of these results are doubtful; see the notes after them.", "from black P and N₂ gas": {"HSE06": 4.03, "r²SCAN+rVV10": 4.17, "rev-vdW-DF2": 4.04}, "on the two limits": "They are lower bounds, since a guest's own compounds with the host's elements may form first, which can raise them by several eV.", "B-rich, with P from black P": {"HSE06": 1.36, "r²SCAN+rVV10": 1.48, "rev-vdW-DF2": 1.49}, "N-rich, with P from black P": {"HSE06": 4.03, "r²SCAN+rVV10": 4.17, "rev-vdW-DF2": 4.04}, "notes_on_the_results": {"caution": ["The defect bends or strains the whole cell, so its energies depend on the cell's size, and a substrate would change them."]}}, "charge_with_the_Fermi_level_at_mid_gap": {"HSE06": "0", "screened hybrid": "0", "r²SCAN+rVV10": "0", "rev-vdW-DF2": "0"}, "charges_stable_within_the_gap": {"HSE06": [0], "screened hybrid": [0, -1]}, "charge_transition_levels": [{"transition": "(0/-1)", "caution": "Some of these results are doubtful; see the notes after them.", "from_the_vacuum_eV": {"HSE06": -0.59, "screened hybrid": -0.56}, "above_the_valence_band_eV": {"HSE06": 5.98, "screened hybrid": 7.28}, "below_the_conduction_band_eV": {"HSE06": -0.31, "screened hybrid": 0.44}, "notes_on_the_results": {"caution": ["In HSE06 and the screened hybrid electrons reach far into the cell's vacuum, so that state may not be bound."]}}], "agreement_of_the_methods": "HSE06, r²SCAN+rVV10 and rev-vdW-DF2 agree on the sign of the formation energy from the elements, and span 0.14 eV, or 3% of the largest. HSE06, screened hybrid, r²SCAN+rVV10 and rev-vdW-DF2 agree on its charge at mid-gap. From the vacuum, the 2 functionals' (0/-1) levels span 0.03 eV, or 1% of HSE06's gap.", "states": [{"charge": 0, "method": "HSE06", "net_spin_μB": 0, "structure": "One P lies 1.23 Å along the normal from a site of N, with 3 B at 1.88 Å. The sheet bends by 0.8 Å across the cell.", "Bader_charges_e": ["P -0.61"], "one_electron_levels_in_the_gap_eV": {"HSE06": ["5.38: empty, 69% on B, 16% on N, 16% on P"], "r²SCAN+rVV10 with spin–orbit coupling": ["4.62 (×2): empty"]}, "nearest_atoms": ["P 0.00 0.00 1.99", "B 0.00 -1.60 1.00", "B -1.38 0.80 1.00", "B 1.38 0.80 0.99", "N 1.28 2.19 0.65", "N -1.28 2.19 0.65", "N 2.54 0.01 0.65", "N 1.26 -2.20 0.66", "N -2.54 0.01 0.66", "N -1.26 -2.20 0.66", "B 0.00 2.89 0.58", "B 2.50 -1.45 0.59", "B -2.50 -1.45 0.59"]}, {"charge": -1, "method": "HSE06", "net_spin_μB": 1, "structure": "One P lies 1.39 Å along the normal from a site of N, with 3 B at 1.91 Å. The sheet bends by 0.7 Å across the cell.", "largest_moments_μB": ["P 0.21", "B 0.13", "B 0.13", "B 0.13"], "Bader_charges_e": ["P -0.67"], "one_electron_levels_in_the_gap_eV": {"HSE06": ["0.24: up, filled, 44% on N, 36% on P, 19% on B", "0.35: up, filled, 86% on N, 14% on B", "0.70 (×2): up, filled, 42% on N, 32% on B, 26% on P", "5.14: up, filled, 63% on B, 21% on P, 16% on N", "0.34: down, filled, 87% on N, 13% on B", "0.52: down, filled, 55% on P, 26% on B, 19% on N", "0.74 (×2): down, filled, 40% on N, 33% on B, 27% on P"]}, "charge_correction_eV": 0.98, "nearest_atoms": ["P 0.00 0.00 2.05", "B 0.00 -1.51 0.88", "B -1.31 0.76 0.88", "B 1.31 0.76 0.88", "N -1.26 2.18 0.55", "N 1.26 -2.18 0.55", "N 2.52 0.00 0.55", "N 1.26 2.18 0.55", "N -2.52 0.00 0.55", "N -1.26 -2.18 0.55", "B 2.50 -1.44 0.50", "B 0.00 2.88 0.50", "B -2.50 -1.44 0.50"]}], "run_times": ["r²SCAN+rVV10 single point in our DFT code (50 atoms): 9 s on 4 vCPUs (AMD EPYC).", "r²SCAN+rVV10 rough relaxations of the search, up to eight in turn, in our DFT code, 14 runs (50 atoms): 27 to 4,186 s each on 4 vCPUs (AMD EPYC, Intel Xeon).", "relaxations with a learned potential, and not DFT (50 atoms): 3 s on one shared H100.", "relaxations with the learned potential PET-MAD, and not DFT (50 atoms): 70 s on 16 vCPUs (Intel Xeon).", "r²SCAN+rVV10 single point in our DFT code, 3 runs (162 atoms): 28 to 29 s each on 16 vCPUs (AMD EPYC).", "r²SCAN+rVV10 relaxation in our DFT code, 5 runs (162 atoms): 88 to 2,759 s each on 16 vCPUs (AMD EPYC, Intel Xeon).", "HSE06 single point in our DFT code (162 atoms): 16 s on one H200.", "HSE06 relaxation in our DFT code (162 atoms): 14 s on one H200.", "HSE06 relaxation in our DFT code, 2 runs (162 atoms): 32 to 103 s each on one H100.", "HSE06 search for a lower electronic state in our DFT code (162 atoms): 28 s on one H200.", "r²SCAN+rVV10 search for a lower electronic state in our DFT code (162 atoms): 78 s on 16 vCPUs (AMD EPYC).", "screened hybrid single point in our DFT code (162 atoms): 33 s on one H200.", "screened hybrid single point with a search for a lower electronic state in our DFT code (162 atoms): 40 s on one H200.", "rev-vdW-DF2 single point in our DFT code (162 atoms): 27 s on 16 vCPUs (AMD EPYC).", "rev-vdW-DF2 relaxation with a search for a lower electronic state in our DFT code, 2 runs (162 atoms): 86 to 350 s each on 16 vCPUs (AMD EPYC).", "r²SCAN+rVV10 spin–orbit single point in our DFT code (162 atoms): 14 s on one H200.", "r²SCAN+rVV10 spin–orbit single point with a search for a lower electronic state in our DFT code (162 atoms): 10 s on one H200.", "HSE06 search for a lower electronic state in our DFT code (162 atoms): 34 s on one H100.", "screened hybrid single point with a search for a lower electronic state in our DFT code (162 atoms): 98 s on one H100."]}